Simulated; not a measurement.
{"formula": "CoP4O11", "space_group": "P2_1/c", "property": "magnetic ground state among collinear orders", "method": {"name": "r²SCAN+U (U = 2.3 eV on Co)", "program": "dft", "known_error": "On oxides and halides with a U in our tests, it told rightly whether a magnet has a net moment or is an antiferromagnet in 158 of 184, missed measured ordered moments by 0.3 μB on average, and gave an order to 10 of 11 that really have none. Its competing phases and elements may have used any of our builds. Put on one zero, their energies agreed within 0.13 meV per atom in nine of ten, but about one magnetic run in fifty ended in another state."}, "notes": ["The moments are spins alone, and a site's is that within a sphere whose radius is about 0.4 of its atom's shortest bond.", "A crystal with this formula and space group has been made, but this one began from another, predicted structure, and needn't have the same arrangement of atoms.", "In our tests on oxides, the gap in r²SCAN with a U missed measured ones by 0.5 eV on average, and was about as often too wide as too narrow."], "caution": "Some of these results are doubtful; see the notes after them.", "values": {"magnetic_order": "antiferromagnetic", "kind_of_order_is_decided_in_this_method": false, "net_moment_μB_per_formula_unit": 0.0, "site_moments_μB": {"Co": [2.67, -2.67]}, "list_of_orders": [{"order": "spins opposed in all of the Co–Co pairs at 5.21 Å, none at 6.15 Å and all at 6.20 Å", "energy_meV_per_magnetic_atom": -0.5}, {"order": "the ground state's order (spins opposed in none of the Co–Co pairs at 5.21 Å, none at 6.15 Å and all at 6.20 Å)", "energy_meV_per_magnetic_atom": -0.5}, {"order": "spins opposed in all of the Co–Co pairs at 5.21 Å, all at 6.15 Å and all at 6.20 Å", "energy_meV_per_magnetic_atom": -0.5}, {"order": "spins opposed in none of the Co–Co pairs at 5.21 Å, all at 6.15 Å and all at 6.20 Å", "energy_meV_per_magnetic_atom": -0.4}, {"order": "parallel spins", "energy_meV_per_magnetic_atom": 0}]}, "structure": {"cell": {"a": 8.134, "b": 12.372, "c": 11.05, "beta": 130.53}, "sites": [["Co", "4e", 0.0101, 0.0334, 0.2375], ["P", "4e", 0.0004, 0.211, 0.6031], ["P", "4e", 0.3386, 0.503, 0.6559], ["P", "4e", 0.352, 0.1495, 0.598], ["P", "4e", 0.3512, 0.6674, 0.2347], ["O", "4e", -0.0001, 0.1014, 0.6542], ["O", "4e", 0.0409, 0.1916, 0.1945], ["O", "4e", 0.1653, 0.2159, 0.5668], ["O", "4e", 0.2051, 0.532, 0.6978], ["O", "4e", 0.2252, 0.7338, 0.0768], ["O", "4e", 0.2203, 0.6022, 0.2532], ["O", "4e", 0.2534, 0.0132, 0.992], ["O", "4e", 0.2929, 0.0774, 0.4709], ["O", "4e", 0.468, 0.093, 0.7628], ["O", "4e", 0.4787, 0.1035, 0.2609], ["O", "4e", 0.4854, 0.742, 0.868]], "relaxed_in": "r²SCAN+U (U = 2.3 eV on Co)", "starting_structure": "a calculated one from the Alexandria database"}, "ground_state": {"method": "r²SCAN+U", "program": "dft", "energy_above_hull_meV_per_atom": 0}, "notes_on_the_results": {"notes": ["By their coarse meshes of k-points, the list's energies can be several meV off.", "The lowest orders that were compared lie within 1 meV per magnetic atom of each other, so in this method the crystal would order only below about 10 K, if at all, unless other pairs of spins couple more strongly.", "The magnetic order is undecided, since the lowest states are too close to rank with confidence. One of them has a net moment of 1.5 μB per formula unit, and the values are for another. Spins are parallel out to 6.15 Å, and opposed in all of the Co–Co pairs at 6.20 Å and in none at 6.36 Å. The spins form alternating (110) layers, 2.8 Å apart.", "This is the lowest state found from 18 collinear starts. The list's distances and energies, per Co, are from rougher runs with fewer k-points, on the structure relaxed from parallel spins. With the full k-points, and relaxed only where that promised a gain, this state lies 0.5 meV per Co below parallel spins. Relaxing this order promised next to no gain, so its structure is the one to which the parallel start relaxed. In the rougher runs, an opposed order at −0.5 meV per Co has a gap in r²SCAN+U that is 0.09 eV wider than parallel spins'. The list leaves out further states, from −0.2 up.", "The electrons with a U may settle in several states, and this is the lowest that a search found in this cell."]}}